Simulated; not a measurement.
{"formula": "RbAg3Br4", "space_group": "I-42m", "property": "effective masses", "method": {"name": "r²SCAN+rVV10 without spin–orbit coupling or phonons, as the bare bands' conductivity masses, averaged over each edge's carriers at 300 K", "program": "The DFT code and BoltzTraP2 26.3.1"}, "notes": ["A carrier's mass is the harmonic mean over directions.", "The distance to the next band is the least at one k-point, among the states within 0.1 eV of the edge.", "Coordinates of k are in the reciprocal axes of the conventional cell.", "The remaining notes are on the crystal's structure and ground state.", "r²SCAN+rVV10 puts Cu's and Ag's filled d levels too high, so such a compound's gap is typically 1 to 2 eV too narrow, and can close."], "caution": "Some of these results are doubtful; see the notes after them.", "values": {"electron_mass_mₑ": 0.27, "electron_masses_by_direction_mₑ": {"in the ab plane": 0.22, "along c": 0.43}, "electron_density_of_states_mass_mₑ": 0.27, "effective_density_of_conduction_states_at_300_K_per_cm3": 3.6e+18, "conduction_bottom_at": "Γ", "distance_to_the_next_conduction_band_eV": 2.62, "hole_mass_mₑ": 1.0, "hole_masses_by_direction_mₑ": {"in the ab plane": 0.71, "along c": 5.7}, "hole_density_of_states_mass_mₑ": 1.3, "effective_density_of_valence_states_at_300_K_per_cm3": 3.9e+19, "valence_top_at": "zone-boundary point k = (0, 0, 1)", "distance_to_the_next_valence_band_eV": 0.68}, "structure": {"cell": {"a": 7.493, "c": 8.131}, "sites": [["Rb", "2a", 0, 0, 0], ["Ag", "2b", 0, 0, 0.5], ["Ag", "4d", 0, 0.5, 0.25], ["Br", "8i", 0.2141, 0.2141, 0.3252]], "relaxed_in": "r²SCAN+rVV10", "starting_structure": "a calculated one from the Alexandria database"}, "ground_state": {"method": "r²SCAN+rVV10", "program": "dft", "energy_above_hull_meV_per_atom": 51, "magnetic_order": "none"}, "notes_on_the_results": {"notes": ["The gap of these bands, 1.15 eV, is well under HSE06's with spin–orbit coupling, 1.94, so a light band's mass is probably too light."], "on_the_method": {"known_error": "These bands' gap is far from HSE06's, which our tests don't cover, and a light band's mass can then be off by a factor of two or more."}}, "run_times": {"this_property": ["r²SCAN+rVV10 single point with band energies, 2 runs (8 atoms, 45 k-points): 13 s (bands at 54 k-points) and 24 s (bands at 30 k-points) on 4 vCPUs (Intel Xeon).", "r²SCAN+rVV10 single point with band energies, 4 runs (8 atoms, 45 k-points): from 9 s (bands at 129 k-points) to 21 s (bands at 320 k-points) on 16 vCPUs (Intel Xeon), summing to 59 s.", "BoltzTraP2, band interpolation and Boltzmann transport (8 atoms, 2 bands, 314 irreducible k-points): 6 s on 4 vCPUs (AMD EPYC).", "Together these used 19 vCPU-minutes."]}}